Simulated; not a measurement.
{"formula": "CaCu3Fe2Sb2O12", "space_group": "Pn-3", "property": "a calculation that gave no result", "of": {"calculation": "magnetocrystalline anisotropy", "settings": {"functional": "r2SCAN", "self-consistent": false}}, "method": {"name": "magnetocrystalline anisotropy, for the crystal as relaxed in r²SCAN+U (U = 3 eV on Cu and 2.5 eV on Fe)", "program": "dft"}, "notes": ["The remaining notes are on the crystal's structure and ground state.", "In our tests on ten oxides and oxychlorides of divalent Cu, the gap in r²SCAN with a U missed measured ones by 0.4 eV on average, and was from 1.0 too narrow to 0.4 too wide.", "r²SCAN+U can choose the wrong magnetic order, or give one to a crystal that really has none.", "Where Cu is beyond divalent, the gap and the moments can be false: r²SCAN with a U gave both to LaCuO₃, whose films are paramagnetic metals (Wang et al., arXiv:2504.07369, 2025)."], "structure": {"origin_choice": 2, "cell": {"a": 7.509}, "sites": [["Ca", "2a", 0.25, 0.25, 0.25], ["Cu", "6d", 0.25, 0.75, 0.75], ["Fe", "4b", 0, 0, 0], ["Sb", "4c", 0.5, 0.5, 0.5], ["O", "24h", 0.0551, 0.5745, 0.7524]], "relaxed_in": "r²SCAN+U (U = 3 eV on Cu and 2.5 eV on Fe)", "starting_structure": "a calculated one from the Materials Project"}, "ground_state": {"method": "r²SCAN+U", "program": "dft", "energy_above_hull_meV_per_atom": 9, "magnetic_order": "ferrimagnetic"}, "notes_on_the_results": {"notes": ["The anisotropy is not settled, since the spins' response to spin–orbit coupling comes out unstable. An unstable response may be the method's fault, or the calculated collinear order may be no minimum."]}, "run_times": {"this_calculation": ["r²SCAN single point with force-theorem magnetic anisotropy, stopped by an error, 3 runs (40 atoms, 3×3×3 k-mesh, spin-polarised): 42 to 92 s each on 16 vCPUs (AMD EPYC), summing to 3.4 min."]}}